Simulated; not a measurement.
{"formula": "SrCa2Se3", "space_group": "P-3m1", "property": "point defect", "of": {"defect": "interstitial Ca"}, "method": {"name": "HSE06 supercell at one k-point, with the atoms held where r²SCAN+rVV10 left them after a search in PBEsol, and corrected for its size", "program": "VASP 6.6.1, with our DFT code for the band gap and the permittivities, and pydefect 0.10.1 for the correction"}, "notes": ["Charges from +2 to −2 were calculated, in a supercell of 54 atoms whose images lie 12.8 Å apart. There, at one mean-value k-point, away from Γ, VASP relaxed eleven defect structures with PBEsol, and then, with r²SCAN+rVV10, the best at each charge that the defect held. A relaxation stops, often at its first step in the second functional, once it is predicted to gain under 4 meV more in the first or 8 meV in the second, and that gain is counted. One that runs out of steps may have up to 50 meV left. The size correction (after Kumagai and Oba) uses a static permittivity of 10.6 to 10.7 by axis.", "Only its likeliest places were calculated, so a lower one may have been missed. Only the nearest neighbours are listed, so longer bonds may be left out.", "The remaining notes are on the crystal's structure and ground state.", "The gap in r²SCAN+rVV10 is typically 20 to 30% too narrow, by our tests."], "caution": "Some of these results are doubtful; see the notes after them.", "values": {"host_band_gap_eV": 2.97, "stable_charges": [2, 1, 0], "transition_levels": [{"charges": "+2/+1", "above_valence_band_eV": 2.78, "below_conduction_band_eV": 0.19, "kind": "shallow donor"}, {"charges": "+1/0", "above_valence_band_eV": 2.92, "below_conduction_band_eV": 0.05, "kind": "shallow donor"}]}, "structure": {"cell": {"a": 4.255, "c": 10.437}, "sites": [["Sr", "1a", 0, 0, 0], ["Ca", "2d", "1/3", "2/3", 0.3388], ["Se", "1b", 0, 0, 0.5], ["Se", "2d", "1/3", "2/3", 0.8217]], "relaxed_in": "r²SCAN+rVV10", "starting_structure": "a calculated one from the Open Quantum Materials Database"}, "ground_state": {"method": "r²SCAN+rVV10", "program": "our DFT code", "energy_above_hull_meV_per_atom": 9, "magnetic_order": "none"}, "notes_on_the_results": {"notes": ["VASP then ran HSE06 on three of the defect's structures and on the perfect cell, with the atoms held. Those are the states that were stable in r²SCAN or might become so, and the hybrid hasn't tested any other charge. The valence-band top is the perfect cell's highest level, moved by r²SCAN's step from its k-point to the true top, and the gap of 3.0 eV is HSE06's by our DFT code.", "As the Fermi level rises through the gap, the defect's charge goes from +2 to +1, then 0. (+2/+1) is shallow: no deeper state of its electron was found, and a hydrogen-like model with a calculated band mass of 0.39 free-electron masses binds it by roughly 0.19 eV. (+1/0) is shallow: no deeper state of its electron was found, and a hydrogen-like model with a calculated band mass of 0.39 free-electron masses binds it by roughly 0.047 eV. No negative state was found to be stable in the gap.", "Counting from the valence-band top, the study from r²SCAN+rVV10's energies, in the same gap, has (+2/+1) shallow, about 0.19 eV from the conduction-band bottom by a hydrogen-like model; (+1/0) shallow, about 0.047 eV from the conduction-band bottom by a hydrogen-like model.", "At a charge of +2, it has 4 Se at 2.65 Å, 3 Ca at 3.05 Å and 1 Sr at 3.05 Å.", "In HSE06 some of the charge is in a band at a charge of +1, so that state is left out.", "These further numbers aren't settled. A state at a charge of +1 isn't counted, since some of the charge is in a band. If it is counted, then by HSE06's own states, at +2, +1 and 0, (+2/+1) lies 0.33 eV below the conduction-band bottom. The energy of so spread an electron depends on the cell. At its one k-point, the perfect crystal's lowest empty level lies 0.32 eV above the conduction-band bottom, and the electron gains up to 0.09 eV by exchange with itself.", "A shallow level's depth isn't the hybrid's own, since the model takes its mass and permittivity from the study in r²SCAN. HSE06 often makes so wide a gap too narrow, by a few tenths of an eV or, in the widest, by over 2 eV, so levels may lie further from one edge or both than is given, and one just inside the true gap may be missed."], "on_the_method": {"known_error": "This sort of defect wasn't checked systematically, but donors' levels deeper than 0.1 eV were 0.3 eV from measured ones on average, and anion vacancies' 0.5 eV."}}, "run_times": {"this_property": ["Our DFT code, r²SCAN single point, 2 runs (6 atoms): 6 s (81 k-points) and 8 s (243 k-points) on 4 vCPUs (AMD EPYC).", "Our DFT code, r²SCAN single point with band energies, 2 runs (6 atoms, 81 k-points): 7 s (bands at 11 k-points) and 13 s (bands at 58 k-points) on 4 vCPUs (AMD EPYC).", "Our DFT code, HSE06 single point with band energies (6 atoms, 81 k-points, bands at 1 k-point): 24 s on 16 vCPUs (AMD EPYC).", "Our DFT code, r²SCAN single point with band energies (6 atoms, 144 k-points, bands at 4 k-points): 8 s on 4 vCPUs (Intel Xeon).", "Our DFT code, r²SCAN DFPT Γ-point phonons, permittivity and Born charges with their ground state (6 atoms, 81 k-points, further k-points of its own for the field's response): 14 s on 16 vCPUs (AMD EPYC).", "pydefect, finite-size charge corrections, 11 runs: 2 to 4 s each on 4 vCPUs, summing to 25 s.", "Its runs, timed or not, include those on the perfect crystal, and the semilocal search for the defect's structures."]}}